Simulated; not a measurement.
{"formula": "C14H28MnN2O12S2", "space_group": "P-1", "property": "relaxed structure and formation energy", "method": {"name": "r²SCAN+rVV10", "program": "dft", "known_error": "On molecular and organic crystals with hydrogen in our tests, none with a Hubbard U, it put 14 formation energies 0.1 eV per atom below their measured enthalpies, and made volumes 5% too small, on average. Its competing phases and elements may have used any of our builds. Put on one zero, their energies agreed within 0.13 meV per atom in nine of ten, but about one magnetic run in fifty ended in another state."}, "notes": ["The hull is built from a list of measured and predicted phases of these elements, in the same method. Most of those were relaxed by a learned potential and then loosely by DFT, which in a few left the potential's cell as it was.", "In our tests the cohesive energies of 22 transition metals missed by 0.4 eV per atom on average, and a compound carries its elements' errors in proportion.", "The formation energy leaves out zero-point energy, which matters with so much hydrogen, and in our tests those of compounds rich in N–H bonds lay 0.06 to 0.19 eV per atom below their measured enthalpies.", "The cohesive energy is relative to free atoms, and not to free molecules.", "An organic compound can lie far above the hull and still keep, since its bonds change only over high barriers.", "The groups are judged by their atoms' distances, and leave out bonds to metals.", "A label such as H1 counts that element's sites, in the structure's order.", "Our list of phases has no other structure of this formula, so none was compared.", "Without a U, the gap in r²SCAN+rVV10 of a compound with moments on an open d shell can be several times too narrow.", "r²SCAN+rVV10 can choose the wrong magnetic order, or give one to a crystal that really has none."], "caution": "Some of these results are doubtful; see the notes after them.", "values": {"formation_energy_eV_per_atom": -0.62, "energy_above_hull_meV_per_atom": 114, "cohesive_energy_eV_per_atom": 4.46, "band_gap_eV": 3.17, "gap_is_direct": false, "least_direct_gap_eV": 3.18, "density_g_per_cm3": 1.65, "volume_Å3_per_atom": 9.15, "magnetic_order": "ferromagnetic", "kind_of_order_is_decided_in_this_method": false, "net_moment_μB_per_formula_unit": 5.0, "covalent_groups_of_non_metals_per_formula_unit": {"C7H10N": 2, "H2O": 4, "SO4": 2}, "dimensions_of_bonding": 0, "is_polar": false, "nearest_neighbours_Å": {"H–O": 0.98, "N–H": 1.03, "H–C": 1.08, "C–C": 1.39, "O–S": 1.47, "Mn–O": 2.14}, "neighbours": {"N": "3 H (2 at 1.03 and 1 at 1.04 Å) and 1 C at 1.49 Å", "H1, H2, H4, H6, H12, H13 and H14": "1 C at 1.08 to 1.09 Å", "H3 and H8": "1 N at 1.03 Å, facing 1 O at 1.79 to 1.82 Å (N–H···O 161 to 171°)", "H5, H7, H9 and H10": "1 O at 0.98 Å, facing 1 O at 1.72 to 1.75 Å (O–H···O 167 to 176°)", "H11": "1 N at 1.04 Å, facing 1 O at 1.75 Å (N–H···O 177°)", "Mn": "6 O (2 at 2.14, 2 at 2.17 and 2 at 2.22 Å) [MnO₆ octahedron, angles 86 to 94°]", "C1, C2, C3, C6 and C7": "1 H at 1.08 to 1.09 Å and 2 C at 1.39 to 1.40 Å (C–C–C 120°)", "C4": "3 C (1 at 1.39, 1 at 1.40 and 1 at 1.50 Å)", "C5": "2 H at 1.09 Å (109° apart), 1 N at 1.49 Å and 1 C at 1.50 Å (N–C–C 111°)", "O1": "1 S at 1.49 Å and 1 Mn at 2.22 Å (S–O–Mn 141°)", "O2, O5 and O6": "1 S at 1.47 to 1.50 Å", "O3 and O4": "2 H at 0.98 Å (105 to 108° apart) and 1 Mn at 2.14 to 2.17 Å", "S": "4 O at 1.47 to 1.50 Å"}, "lowest_mixture_of_other_formulas": [{"formula": "H2O", "space_group": "R-3", "share_of_atoms": 0.475, "formation_energy_eV_per_atom": -1.067, "structure_is_from": "the Materials Project"}, {"formula": "C", "share_of_atoms": 0.226}, {"formula": "(NH4)2CO3·H2O", "space_group": "Pnma", "share_of_atoms": 0.192, "formation_energy_eV_per_atom": -0.855, "structure_is_from": "OQMD"}, {"formula": "(NH4)2S", "space_group": "Fm-3m", "share_of_atoms": 0.062, "formation_energy_eV_per_atom": -0.377, "structure_is_from": "OQMD"}, {"formula": "MnS2", "space_group": "P-3m1", "share_of_atoms": 0.034, "formation_energy_eV_per_atom": -0.8, "structure_is_by_analogy": true}, {"formula": "MnS", "space_group": "F-43m", "share_of_atoms": 0.011, "formation_energy_eV_per_atom": -1.103, "structure_is_from": "the Materials Project"}], "energy_above_that_mixture_meV_per_atom": 114}, "structure": {"cell": {"a": 6.599, "b": 7.998, "c": 10.858, "alpha": 81.87, "beta": 78.39, "gamma": 75}, "sites": [["N", "2i", 0.3126, 0.5998, 0.8129], ["H", "2i", 0.001, 0.42, 0.4162], ["H", "2i", 0.0833, 0.2131, 0.6039], ["H", "2i", 0.1637, 0.6829, 0.8299], ["H", "2i", 0.1603, 0.975, 0.297], ["H", "2i", 0.1783, 0.6574, 0.0976], ["H", "2i", 0.2465, 0.4229, 0.7113], ["H", "2i", 0.2998, 0.1524, 0.8842], ["H", "2i", 0.3224, 0.5037, 0.8874], ["H", "2i", 0.3676, 0.7524, 0.0542], ["H", "2i", 0.3864, 0.969, 0.8361], ["H", "2i", 0.4258, 0.6701, 0.8094], ["H", "2i", 0.4272, 0.255, 0.434], ["H", "2i", 0.5131, 0.4448, 0.6764], ["H", "2i", 0.4852, 0.957, 0.3838], ["Mn", "1a", 0, 0, 0], ["C", "2i", 0.06, 0.7776, 0.4338], ["C", "2i", 0.1064, 0.6613, 0.5381], ["C", "2i", 0.1964, 0.884, 0.3779], ["C", "2i", 0.2922, 0.6473, 0.5852], ["C", "2i", 0.3464, 0.5157, 0.6937], ["C", "2i", 0.379, 0.8739, 0.427], ["C", "2i", 0.4278, 0.7553, 0.5295], ["O", "2i", 0.0887, 0.17, 0.1154], ["O", "2i", 0.1222, 0.456, 0.1409], ["O", "2i", 0.2128, 0.7696, 0.0653], ["O", "2i", 0.255, 0.0604, 0.8534], ["O", "2i", 0.3589, 0.2929, 0.9738], ["O", "2i", 0.3951, 0.2023, 0.1926], ["S", "2i", 0.2402, 0.2819, 0.1072]], "relaxed_in": "r²SCAN+rVV10", "before_relaxation": {"source": "a measured one from the Crystallography Open Database", "space_group": "P-1", "cell": {"a": 6.593, "b": 8.031, "c": 11.287, "alpha": 80.62, "beta": 82.64, "gamma": 77.61}, "sites": [["N", "2i", 0.2835, 0.6, 0.8107], ["H", "2i", 0.0142, 0.3862, 0.421], ["H", "2i", 0.0753, 0.1988, 0.5962], ["H", "2i", 0.157, 0.655, 0.813], ["H", "2i", 0.1721, 0.9522, 0.3101], ["H", "2i", 0.185, 0.671, 0.089], ["H", "2i", 0.2304, 0.4357, 0.7061], ["H", "2i", 0.301, 0.132, 0.887], ["H", "2i", 0.302, 0.525, 0.874], ["H", "2i", 0.344, 0.748, 0.055], ["H", "2i", 0.348, 0.991, 0.845], ["H", "2i", 0.367, 0.668, 0.814], ["H", "2i", 0.4493, 0.272, 0.4352], ["H", "2i", 0.4632, 0.4581, 0.69], ["H", "2i", 0.4835, 0.9189, 0.3913], ["Mn", "1a", 0, 0, 0], ["C", "2i", 0.051, 0.7864, 0.4364], ["C", "2i", 0.0881, 0.6732, 0.5408], ["C", "2i", 0.198, 0.8766, 0.3807], ["C", "2i", 0.2765, 0.6479, 0.5887], ["C", "2i", 0.3195, 0.5192, 0.699], ["C", "2i", 0.3841, 0.8559, 0.4287], ["C", "2i", 0.4243, 0.7418, 0.5325], ["O", "2i", 0.108, 0.1616, 0.1113], ["O", "2i", 0.1561, 0.4388, 0.1393], ["O", "2i", 0.2127, 0.7697, 0.0669], ["O", "2i", 0.2402, 0.0661, 0.8582], ["O", "2i", 0.3591, 0.2975, 0.9763], ["O", "2i", 0.4264, 0.1918, 0.1825], ["S", "2i", 0.2621, 0.2732, 0.1033]]}}, "measured": ["Measured at 295 K: a = 6.593 Å, b = 8.031 Å, c = 11.287 Å, α = 80.62°, β = 82.64° and γ = 77.61° (Naumov et al., Acta Crystallographica, Section E, 2005; COD 2207006). The relaxed volume is 5.8% smaller. In the measured cell, the relaxed fractional coordinates put every atom but H within 0.24 Å of its measured place, and every H within 0.39 Å. A measured place of H is often rough, above all where it was found with X-rays, which hardly see H and put it too near the atom that it is bonded to."], "notes_on_the_results": {"notes": ["DFT reaches this structure both by itself and after a learned potential has taken the relaxation's first steps. No distortion of lower symmetry was looked for, except any that an order of spins or orbitals brings, so the crystal may be unstable against one.", "Another state ties with parallel spins, which are shown by convention.", "The lowest orders that were compared lie within 1 meV per magnetic atom of each other, so in this method the crystal would order only below about 10 K, if at all, unless other pairs of spins couple more strongly.", "Its volume ends 6% smaller than in the measured structure from which it began. The calculation leaves out thermal and zero-point expansion.", "Through its 6 O, Mn shares corners with 2 S. Through its 4 O, S shares a corner with 1 Mn. That count leaves out N and C.", "The strongest bonds, judged by their lengths, form separate MnH₈S₂O₁₂ and C₇H₁₀N groups, and the shortest contact between those is H–O at 1.72 Å. That joins two of one kind of part, and not parts of different kinds. Between atoms other than H it is O–O at 2.70 Å.", "The formation energy is relative to N₂ molecules, H₂ molecules, antiferromagnetic δ-Mn (lower in r²SCAN+rVV10 than its usual form), graphite, O₂ molecules and orthorhombic S₈.", "The MnS in the mixture lies 13 meV per atom below its usual form, which is in space group Fm-3m (COD 9008675).", "The magnetic order is undecided, since the lowest states are too close to rank with confidence.", "The band gap is indirect, from the zone-boundary point k = (0, 0.5, 0.5) to the zone-boundary point k = (0, 0, 0.5). Both edges of the gap belong to the majority spin. The least direct gap within one spin lies at the zone-boundary point k = (0, 0, 0.5). Here k is in the reciprocal axes of the conventional cell."]}, "run_times": {"relaxation_and_ground_state": ["The learned potential PET-OMat, first guess at the structure, which DFT may not use (59 atoms): 23 s on 4 vCPUs (Intel Xeon).", "r²SCAN+rVV10 single point, 25 runs (spin-polarised): from 11 s (59 atoms, 24 k-points, light settings) to 61 s (59 atoms, 80 k-points) on 16 vCPUs (AMD EPYC), summing to 9.3 min.", "r²SCAN+rVV10 relaxation, 9 runs (spin-polarised): from 14 s (59 atoms, 18 k-points, 2 steps) to 1.7 min (118 atoms, 12 k-points, 14 steps) on 16 vCPUs (AMD EPYC), summing to 7.0 min.", "r²SCAN+rVV10 single point with band energies, 2 runs (59 atoms, 80 k-points, spin-polarised): 59 s (bands at 45 k-points) and 74 s (bands at 104 k-points) on 16 vCPUs (AMD EPYC).", "Together these used 5.0 vCPU-hours."]}}